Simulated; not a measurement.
{"formula": "Y2Pd3AgGa4", "space_group": "P-4m2", "property": "Bader charges", "method": {"name": "r²SCAN, with Bader's analysis of the density", "program": "our DFT code", "known_error": "In our tests on over 100 crystals, our DFT code's and VASP's mean charges of an element differed by 0.01 e in the median, and by about 0.3 e at most, in perchlorates, where our DFT code's match a calculation with all the electrons."}, "notes": ["Sites are numbered by element in the order of the structure's list, and are given only where an element's atoms differ by 0.05 e or more.", "A Bader charge is not an oxidation state: in a salt it's usually smaller, and in an alloy it also counts how the atoms share the space.", "Our own script averages the atoms' charges, and gives any maximum of the density on a bond between two like atoms of a non-metal or metalloid to those atoms.", "Electrons between the atoms, as in an electride, count as an atom's unless the density has a maximum there."], "structure": {"cell": {"a": 4.164, "c": 10.75}, "sites": [["Y", "2g", 0, 0.5, 0.2617], ["Pd", "1a", 0, 0, 0], ["Pd", "2g", 0, 0.5, 0.6343], ["Ag", "1b", 0.5, 0.5, 0], ["Ga", "1c", 0.5, 0.5, 0.5], ["Ga", "1d", 0, 0, 0.5], ["Ga", "2g", 0, 0.5, 0.8611]], "relaxed_in": "r²SCAN", "starting_structure": "a calculated one from the Alexandria database"}, "values": {"mean_charges_e": {"Y": 1.78, "Pd": -1.13, "Ag": -0.46, "Ga": 0.07}, "charges_of_unlike_sites_e": {"Pd1": -0.78, "Pd2": -1.3, "Ga1": 0.15, "Ga2": 0.14, "Ga3": -0.01}, "mean_basin_volumes_Å3": {"Y": 16.4, "Pd": 22.4, "Ag": 20.3, "Ga": 16.5}}, "ground_state": {"method": "r²SCAN", "program": "our DFT code", "energy_above_hull_meV_per_atom": 50, "magnetic_order": "none"}, "run_times": {"this_property": ["Our DFT code, r²SCAN single point with Bader charges (10 atoms, 486 k-points): 49 s on 4 vCPUs (AMD EPYC)."]}}